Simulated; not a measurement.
{"formula": "Sc6Co2Ni", "space_group": "Immm", "property": "altermagnetism and spin splitting", "method": {"name": "r²SCAN", "program": "dft", "known_error": "Its classing of a given order agreed with a second analysis for all 137 antiferromagnets in our tests, so it is as sure as the calculated order and structure."}, "notes": ["The remaining notes are on the crystal's structure and ground state.", "r²SCAN puts the magnetic metals Cr, Fe and Co too low in energy beside many of their compounds, so one that has been made can seem unstable, most of all where that element is among its competing phases."], "caution": "The crystal's structure or ground state is in some doubt; see the notes after the results.", "values": {"is_altermagnet": false, "largest_spin_moment_within_a_sphere_μB": 0.76}, "structure": {"cell": {"a": 8.61, "b": 8.758, "c": 8.872}, "sites": [["Sc", "8l", 0, 0.1946, 0.1717], ["Sc", "8m", 0.3105, 0, 0.2537], ["Sc", "8n", 0.3224, 0.2654, 0], ["Co", "4e", 0.16, 0, 0], ["Co", "4i", 0, 0, 0.38], ["Ni", "2b", 0, 0.5, 0.5], ["Ni", "2d", 0.5, 0, 0.5]], "relaxed_in": "r²SCAN", "starting_structure": "a calculated one from the Alexandria database"}, "ground_state": {"method": "r²SCAN", "program": "dft", "energy_above_hull_meV_per_atom": 59, "magnetic_order": "antiferromagnetic"}, "notes_on_the_results": {"notes": ["In the calculated order, spins are parallel out to 3.64 Å, and opposed in all of the Co1–Co2 pairs at 5.37 Å and in none at 5.67 Å. An element's sites are numbered as they come in the structure. The real crystal's pattern can be another.", "It isn't an altermagnet, since a translation takes one spin's atoms to the other's, which makes the two spins' bands the same at every k-point. None of the orders that were searched is one.", "The remaining notes are on the crystal's structure and ground state.", "DFT often gives a metal weak moments that the real one lacks, so this one's may not be real."]}}